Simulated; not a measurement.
{"formula": "SiC", "crystal": "3C-SiC", "space_group": "F-43m", "property": "how much a point defect lowers the lattice thermal conductivity", "of": {"defect": "Ge on C's site", "site": "4c (0.25, 0.25, 0.25)", "charge": 0, "unpaired_electrons": 0, "guest's_distance_from_that_site_in_r²SCAN_Å": 0.0, "masses_amu": {"Ge": 72.6, "C": 12.0}, "1e20_per_cm3_as_percent_of_the_atoms": 0.1}, "series": ["Defects on C's site in 3C-SiC, at a charge of 0, as scatterers of heat", "Ge on C's site in 3C-SiC, at each charge, as a scatterer of heat", "Ge on C's site in different crystals, at a charge of 0, as a scatterer of heat"], "method": {"programs": "VASP 6.6.1 for the forces, phono3py 4.13 for three-phonon scattering and the Boltzmann equation, FourPhonon 1.3 for four-phonon scattering, and our own scripts for the sum over the three lowest branches, isotope scattering (by Tamura's formula), relaxations, force constants and T-matrix", "steps": ["The defect's spin and starting structure were taken from a separate search of ours in VASP, among several structures. By that search's energies in r²SCAN, set against HSE06's band edges, this is its stable charge for Fermi levels from 0.66 to 2.23 eV above the valence-band top, in a gap of 2.23 eV.", "It was relaxed in r²SCAN in supercells of 64 and 216 sites, and from r²SCAN's structure in HSE06 and in PBEsol in 64, each at that method's own lattice constants. Since one k-point can distort a defect in the small supercell, r²SCAN relaxed it there with 4 symmetric ones, and the force that one alone then leaves was taken out of the other two methods' relaxations. Its distances and stretching constants are given for the large supercell in r²SCAN, and for the small one in the other two.", "In each of those, force constants were calculated for the guest and its first neighbours, and for any far-moved or spin-bearing atoms and their neighbours, by moves of ±0.02 Å, with symmetry used for equivalent atoms. In r²SCAN's small supercell that was done for the nearest 17 atoms, out to about the second neighbours, and every method takes the outer ones' part from there. HSE06 and PBEsol take the change from the small supercell to the large one from r²SCAN. Further out, to about 8 Å, the change in the force constants comes from the defect's strain and the pure crystal's third-order constants.", "Each phonon's rate of scattering is the T-matrix's, which holds to all orders for one defect in an endless crystal (after Mingo and others, 2010). It's averaged over the defect's orientations, multiplied by the concentration, and added to the phonon's other rates. A rate that is given for a frequency is a weighted mean over the phonons within about 12% of it, each scaled to it as the fourth power (or within about 20% and as the square, for the pure crystal's). So near a sharp resonance it can be far from the rate at that very frequency. Mass and bonds interfere, so their separate parts don't add up to the whole. A resonance here is a frequency at which one scattering channel's phase shift rises through an odd multiple of π/2, where that channel scatters as strongly as it can. It may be sharp or very broad, and is counted only if the shift goes on by at least 0.1π before it falls back. The shifts are found with the crystal's spectrum smoothed over about 0.2% of its highest frequency, so a resonance that needs a sharper feature of that spectrum, such as a flat band's edge, isn't counted. In 200 tests on coarser grids of frequencies and wavevectors, 96% gave the same result within 3%. In the others the lowest resonance moved by up to 60%, or was found on only one grid.", "The pure crystal was relaxed in each method, at 0 K and with no thermal expansion. HSE06's was relaxed in r²SCAN with the hybrid's change in the forces and stress added, as found in a supercell of 64 atoms.", "Its harmonic force constants come from moving each atom by ±0.02 Å, in r²SCAN in a supercell of 216 atoms. HSE06's and PBEsol's are those, plus the method's own difference from r²SCAN in 64 atoms. Each supercell has one k-point, away from Γ, and a cutoff of 420 eV. The dipoles' long-range part has VASP's Born charges in PBEsol, and the electronic permittivity in r²SCAN from our DFT code. It's multiplied by 1.02 in HSE06 and 0.92 in PBEsol, as fitted to their distant force constants.", "Its third- and fourth-order constants were fitted to the forces in small, randomly shaken supercells, in r²SCAN and in PBEsol. HSE06 has no fit of its own. It takes r²SCAN's, with the third order multiplied by 1.02, the ratio of the two methods' cubic forces in one shaken supercell.", "The conductivity is the lattice's alone, with three-phonon, four-phonon and natural isotope scattering, and is a mean over directions unless one is named. Relaxation times were summed over a mesh of 29,791 wavevectors, except in the three lowest branches, which our own script summed over 6,000 distinct ones that crowd towards Γ. There the three- and four-phonon rates are interpolated, with the three-phonon ones near Γ calculated on meshes two and four times as fine. For longer waves than were calculated, both are taken to fall as the square of the frequency. What the full solution of the Boltzmann equation adds to the relaxation times' result was taken from a mesh of 9,261 wavevectors, and the tunnelling between branches was added."], "known_error": "This method missed our pass mark against measurements at 300 K. For 11 impurities that give few free carriers, r²SCAN's added thermal resistivity is typically off by a factor of 1.6, either way, where the mark was 1.5. The worst three are off by 2.5 to 3, and the conductivity itself typically by 22%. Of 21 pairs of their samples that differ clearly, 15 are in the right order. A twelfth impurity gave no result. The change in the force constants is cut off beyond the nearest atoms, in every method alike. Against r²SCAN's own forces for a frozen sound wave, on ten dopants, that put the bonds' part of the scattering off by about 10% in the middle of the acoustic band, and by a typical factor of 1.5 (2.7 at worst) at the lowest frequencies tested, either way. Against published calculations of 12 defects, r²SCAN's added resistivity is within 40% for nine. For three shallow dopants it's about two to four times smaller than theirs, which we haven't explained."}, "results": {"r²SCAN": {"mean_conductivity_at_300_K_W_per_m_K": {"pure": 477, "1e17 per cm³": 474, "1e18 per cm³": 454, "1e19 per cm³": 364, "1e20 per cm³": 198, "1e21 per cm³": 69.3}, "defects_per_cm3_that_lower_it_by": {"a tenth": 2.5e+18, "half": 5.8e+19}, "with_1e20_defects_per_cm3": {"fall_at_300_K_percent": 58, "added_thermal_resistivity_at_300_K_m_K_per_kW": 2.9, "conductivity_at_300_K_with_part_of_the_scattering_W_per_m_K": {"the change of mass alone": 215, "the change of the bonds alone": 316}, "other_conductivities_W_per_m_K": {"at 200 K": {"pure": 921, "with_defects": 285}, "at 400 K": {"pure": 317, "with_defects": 156}, "at 600 K": {"pure": 190, "with_defects": 111}, "with boundaries that limit free paths to 20 nm, at 300 K": {"pure": 37.9, "with_defects": 29.1}, "with boundaries that limit free paths to 100 nm, at 300 K": {"pure": 115, "with_defects": 62.2}, "with boundaries that limit free paths to 1000 nm, at 300 K": {"pure": 282, "with_defects": 103}}, "below_which_half_of_the_heat_is_carried_by_relaxation_times_at_300_K": {"frequency_THz": {"pure": 5.7}, "free_path_nm": {"pure": 470}}, "mean_scattering_rates_of_phonons_at_300_K_per_ns": {"2 THz": {"by_the_defects": 0.46, "by_their_mass_alone": 0.35, "by_their_bonds_alone": 0.057, "in_the_pure_crystal": 1.9}, "3 THz": {"by_the_defects": 3.7, "by_their_mass_alone": 2.3, "by_their_bonds_alone": 0.32, "in_the_pure_crystal": 9.2}, "4 THz": {"by_the_defects": 28, "by_their_mass_alone": 11, "by_their_bonds_alone": 1.2, "in_the_pure_crystal": 8.1}, "6 THz": {"by_the_defects": 270, "by_their_mass_alone": 190, "by_their_bonds_alone": 11, "in_the_pure_crystal": 25}, "8 THz": {"by_the_defects": 110, "by_their_mass_alone": 120, "by_their_bonds_alone": 100, "in_the_pure_crystal": 28}, "12 THz": {"by_the_defects": 94, "by_their_mass_alone": 59, "by_their_bonds_alone": 74, "in_the_pure_crystal": 100}}}, "lowest_resonance": {"frequency_THz": 5.4}, "the_guest's_neighbours": [{"to": "4 Si", "distance_Å": 2.17, "stretching_constant_eV_per_Å2": 17.1}], "C's_neighbours_in_the_pure_crystal": [{"to": "4 Si", "distance_Å": 1.89, "stretching_constant_eV_per_Å2": 10.0}], "principal_stiffnesses_against_moving_that_atom_alone_eV_per_Å2": {"Ge": [27.5, 27.5, 27.5], "C in the pure crystal": [25.4, 25.4, 25.4]}}, "HSE06": {"mean_conductivity_at_300_K_W_per_m_K": {"pure": 517, "1e17 per cm³": 513, "1e18 per cm³": 488, "1e19 per cm³": 385, "1e20 per cm³": 204, "1e21 per cm³": 69.9}, "defects_per_cm3_that_lower_it_by": {"a tenth": 2.2e+18, "half": 5.1e+19}, "with_1e20_defects_per_cm3": {"fall_at_300_K_percent": 61, "added_thermal_resistivity_at_300_K_m_K_per_kW": 3.0, "conductivity_at_300_K_with_part_of_the_scattering_W_per_m_K": {"the change of mass alone": 225, "the change of the bonds alone": 328}, "other_conductivities_W_per_m_K": {"at 200 K": {"pure": 986, "with_defects": 289}, "at 400 K": {"pure": 344, "with_defects": 161}, "at 600 K": {"pure": 207, "with_defects": 116}, "with boundaries that limit free paths to 20 nm, at 300 K": {"pure": 39.1, "with_defects": 29.8}, "with boundaries that limit free paths to 100 nm, at 300 K": {"pure": 121, "with_defects": 64.1}, "with boundaries that limit free paths to 1000 nm, at 300 K": {"pure": 305, "with_defects": 107}}, "below_which_half_of_the_heat_is_carried_by_relaxation_times_at_300_K": {"frequency_THz": {"pure": 5.8}, "free_path_nm": {"pure": 510}}, "mean_scattering_rates_of_phonons_at_300_K_per_ns": {"2 THz": {"by_the_defects": 0.48, "by_their_mass_alone": 0.35, "by_their_bonds_alone": 0.066, "in_the_pure_crystal": 1.9}, "3 THz": {"by_the_defects": 3.9, "by_their_mass_alone": 2.3, "by_their_bonds_alone": 0.37, "in_the_pure_crystal": 8.5}, "4 THz": {"by_the_defects": 32, "by_their_mass_alone": 11, "by_their_bonds_alone": 1.4, "in_the_pure_crystal": 7.4}, "6 THz": {"by_the_defects": 240, "by_their_mass_alone": 180, "by_their_bonds_alone": 13, "in_the_pure_crystal": 22}, "8 THz": {"by_the_defects": 110, "by_their_mass_alone": 120, "by_their_bonds_alone": 120, "in_the_pure_crystal": 28}, "12 THz": {"by_the_defects": 97, "by_their_mass_alone": 57, "by_their_bonds_alone": 76, "in_the_pure_crystal": 91}}}, "lowest_resonance": {"frequency_THz": 5.3}, "the_guest's_neighbours": [{"to": "4 Si", "distance_Å": 2.16, "stretching_constant_eV_per_Å2": 17.9}], "C's_neighbours_in_the_pure_crystal": [{"to": "4 Si", "distance_Å": 1.88, "stretching_constant_eV_per_Å2": 10.5}], "principal_stiffnesses_against_moving_that_atom_alone_eV_per_Å2": {"Ge": [27.5, 27.5, 27.5], "C in the pure crystal": [26.1, 26.1, 26.1]}}, "PBEsol": {"mean_conductivity_at_300_K_W_per_m_K": {"pure": 463, "1e17 per cm³": 459, "1e18 per cm³": 436, "1e19 per cm³": 344, "1e20 per cm³": 183, "1e21 per cm³": 63.3}, "defects_per_cm3_that_lower_it_by": {"a tenth": 2.1e+18, "half": 5.1e+19}, "with_1e20_defects_per_cm3": {"fall_at_300_K_percent": 60, "added_thermal_resistivity_at_300_K_m_K_per_kW": 3.3, "conductivity_at_300_K_with_part_of_the_scattering_W_per_m_K": {"the change of mass alone": 204, "the change of the bonds alone": 290}, "other_conductivities_W_per_m_K": {"at 200 K": {"pure": 892, "with_defects": 263}, "at 400 K": {"pure": 306, "with_defects": 143}, "at 600 K": {"pure": 182, "with_defects": 102}, "with boundaries that limit free paths to 20 nm, at 300 K": {"pure": 37.5, "with_defects": 28.6}, "with boundaries that limit free paths to 100 nm, at 300 K": {"pure": 113, "with_defects": 60.8}, "with boundaries that limit free paths to 1000 nm, at 300 K": {"pure": 279, "with_defects": 99.7}}, "below_which_half_of_the_heat_is_carried_by_relaxation_times_at_300_K": {"frequency_THz": {"pure": 5.5}, "free_path_nm": {"pure": 510}}, "mean_scattering_rates_of_phonons_at_300_K_per_ns": {"2 THz": {"by_the_defects": 0.59, "by_their_mass_alone": 0.41, "by_their_bonds_alone": 0.085, "in_the_pure_crystal": 2.6}, "3 THz": {"by_the_defects": 5.4, "by_their_mass_alone": 2.8, "by_their_bonds_alone": 0.48, "in_the_pure_crystal": 8.7}, "4 THz": {"by_the_defects": 62, "by_their_mass_alone": 15, "by_their_bonds_alone": 1.9, "in_the_pure_crystal": 7.2}, "6 THz": {"by_the_defects": 140, "by_their_mass_alone": 220, "by_their_bonds_alone": 21, "in_the_pure_crystal": 25}, "8 THz": {"by_the_defects": 120, "by_their_mass_alone": 92, "by_their_bonds_alone": 140, "in_the_pure_crystal": 32}, "12 THz": {"by_the_defects": 95, "by_their_mass_alone": 66, "by_their_bonds_alone": 68, "in_the_pure_crystal": 100}}}, "lowest_resonance": {"frequency_THz": 4.9}, "the_guest's_neighbours": [{"to": "4 Si", "distance_Å": 2.17, "stretching_constant_eV_per_Å2": 16.6}], "C's_neighbours_in_the_pure_crystal": [{"to": "4 Si", "distance_Å": 1.89, "stretching_constant_eV_per_Å2": 10.1}], "principal_stiffnesses_against_moving_that_atom_alone_eV_per_Å2": {"Ge": [25.1, 25.1, 25.1], "C in the pure crystal": [24.3, 24.3, 24.3]}}}, "agreement": "At 300 K, 1e20 of these defects per cm³ lower the mean conductivity by 58% in r²SCAN, 61% in HSE06 and 60% in PBEsol. So the methods agree closely on the added resistivity, whose largest value is 1.12 times the smallest. Beside that of the C that it replaces, the guest's mean stiffness is 8% higher in r²SCAN, 5% higher in HSE06 and 4% higher in PBEsol. In every method the change of mass alone scatters more than that of the bonds. The lowest resonance is at 5.4 THz in r²SCAN, 5.3 THz in HSE06 and 4.9 THz in PBEsol.", "structure": {"host": {"cell_in_Å": {"r²SCAN": {"a": 4.354}, "HSE06": {"a": 4.344}, "PBEsol": {"a": 4.358}}, "sites_in_r²SCAN": [["Si", "4a", 0.0, 0.0, 0.0], ["C", "4c", 0.25, 0.25, 0.25]], "starting_structure": "a measured one from the Crystallography Open Database"}, "the_guest's_place_in_r²SCAN_as_fractions_of_the_cell": [0.25, 0.25, 0.25], "nearby_atoms_in_r²SCAN_in_Å_from_the_guest_with_x_along_a_and_y_in_the_plane_of_a_and_b": [["Ge", 0.0, 0.0, 0.0], ["Si", -1.25, -1.25, -1.25], ["Si", 1.25, 1.25, -1.25], ["Si", 1.25, -1.25, 1.25], ["Si", -1.25, 1.25, 1.25], ["C", 2.24, 2.24, 0.0], ["C", -2.24, -2.24, 0.0], ["C", -2.24, 0.0, -2.24], ["C", 0.0, 2.24, -2.24], ["C", 2.24, 0.0, 2.24], ["C", 0.0, -2.24, 2.24], ["C", 2.24, -2.24, 0.0], ["C", 0.0, -2.24, -2.24], ["C", 2.24, 0.0, -2.24], ["C", -2.24, 2.24, 0.0], ["C", -2.24, 0.0, 2.24], ["C", 0.0, 2.24, 2.24]]}, "notes": {"on all the methods": ["These values are for this defect alone, spread at random, with no clusters or precipitates. The higher concentrations may be far more than the crystal can dissolve.", "Spin–orbit coupling is left out.", "In r²SCAN, the added resistivity at 1e20 per cm³ changes by 5.5% without the finest mesh of wavevectors, by relaxation times, and by 1.7% if the second neighbours' own force constants come from the strain alone.", "The pure crystal's own force constants and scattering rates were calculated once beforehand, in 93 core-hours, which the runs below leave out."]}, "run_times": ["r²SCAN relaxation in VASP, 2 runs (64 to 216 atoms): 210 to 541 s each on 32 vCPUs (AMD EPYC, Intel Xeon).", "r²SCAN relaxation in VASP (64 atoms): 90 s on 16 vCPUs (AMD EPYC).", "r²SCAN force constants in VASP (64 atoms): 335 s on 16 vCPUs (Intel Xeon).", "the change in the force constants, and the supercell's stability, 4 runs: 1 to 2 s each on 4 vCPUs (AMD EPYC).", "r²SCAN force constants in VASP, 2 runs (216 atoms): 1,029 to 1,443 s each on 32 vCPUs (AMD EPYC).", "the T-matrix, and the Boltzmann equation in phono3py, 3 runs: 300 to 488 s each on 16 vCPUs (AMD EPYC, Intel Xeon).", "the scattering's phase shifts, for any resonances, 3 runs: 100 to 128 s each on 16 vCPUs (AMD EPYC).", "HSE06 relaxation in VASP (64 atoms): 189 s on 16 vCPUs (Intel Xeon).", "HSE06 force constants in VASP (64 atoms): 392 s on 16 vCPUs (Intel Xeon).", "PBEsol relaxation in VASP (64 atoms): 36 s on 16 vCPUs (AMD EPYC).", "PBEsol force constants in VASP (64 atoms): 210 s on 16 vCPUs (AMD EPYC)."]}